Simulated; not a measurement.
{"formula": "SbO2", "space_group": "C2/c", "property": "point defect", "of": {"defect": "F on O's site", "site": ["O", "8f", 0.1924, 0.4483, 0.6761]}, "method": {"name": "HSE06 supercell at one k-point, with the atoms held where r²SCAN left them after a search in PBEsol, and corrected for its size", "program": "VASP 6.6.1, with our DFT code for the band gap and the permittivities, and pydefect 0.10.1 for the correction"}, "notes": ["Charges from +1 to −1 were calculated, in a supercell of 72 atoms whose images lie 10.2 Å apart. There, at one mean-value k-point, away from Γ, VASP relaxed eleven defect structures with PBEsol, and then, with r²SCAN, the best at each charge that the defect held. A relaxation stops, often at its first step in the second functional, once it is predicted to gain under 4 meV more in the first or 8 meV in the second, and that gain is counted. One that runs out of steps may have up to 50 meV left. The size correction (after Kumagai and Oba) uses a static permittivity of 12 to 31 by axis. Of two sites it is on the one that is lowest at a charge of +1, by 0.23 eV in PBEsol. Its other charges were started only there, and on another site its levels may differ.", "VASP then ran HSE06 on four of the defect's structures and on the perfect cell, with the atoms held. Those are the states that were stable in r²SCAN or might become so, and the hybrid hasn't tested any other charge. The valence-band top is the perfect cell's highest level, moved by r²SCAN's step from its k-point to the true top, and the gap of 3.5 eV is HSE06's by our DFT code. These values leave out spin–orbit coupling, which hardly changes the ground state's gap.", "Only the nearest neighbours are listed, so longer bonds may be left out.", "The remaining notes are on the crystal's structure and ground state.", "The gap in r²SCAN is typically 20 to 30% too narrow, by our tests."], "caution": "Some of these results are doubtful; see the notes after them.", "structure": {"cell": {"a": 12.127, "b": 4.864, "c": 5.406, "beta": 104.21}, "sites": [["Sb", "4c", 0.25, 0.25, 0], ["Sb", "4e", 0, 0.2124, 0.25], ["O", "8f", 0.0938, 0.0876, 0.9657], ["O", "8f", 0.1924, 0.4483, 0.6761]], "relaxed_in": "r²SCAN", "starting_structure": "a measured one from the Crystallography Open Database"}, "values": {"host_band_gap_eV": 3.51, "stable_charges": null, "transition_levels": [{"charges": "+1/-1", "above_valence_band_eV": null, "below_conduction_band_eV": null}]}, "ground_state": {"method": "r²SCAN", "program": "our DFT code", "energy_above_hull_meV_per_atom": 0, "magnetic_order": "none"}, "notes_on_the_results": {"notes": ["As the Fermi level rises through the gap, the defect's charge seems to go from +1 to −1. (+1/−1) isn't settled: at a charge of 0, the study in r²SCAN, with self-interaction taken out, traps its electron, and the hybrid binds it less than that study does, and by under 0.6 eV if at all, on a structure from that study. Whatever that state's energy, the charges +1 and −1 cross 2.90 eV above the valence-band top and 0.62 eV below the conduction-band bottom, so the donor level is at least that deep. The charge of −1 may not be stable at all, since the state at a charge of 0 may lie lower.", "Counting from the valence-band top, the study from r²SCAN's energies, in the same gap, has (+1/0) at 2.79 eV; (0/−1) unsettled at 3.05 eV. That study's energy at a charge of 0 isn't plain r²SCAN's, whose self-interaction tends to spread a carrier. The trapped electron's energy is taken from its orbital, as calculated in the same structure without that carrier. Not all of that study's levels are settled.", "At a charge of +1, it has 2 Sb at 2.10 Å, where O had 2 Sb at 1.97 Å. At a charge of −1, it has 1 Sb at 1.95 Å, where O had 2 Sb at 1.97 Å (of which 1 Sb is now 2.54 Å away), and lies 0.6 Å off the site.", "With self-interaction taken out, the study in r²SCAN traps an electron 0.72 eV from the conduction-band bottom, at a charge of 0. Methods can differ by half an eV or more on such a carrier, even on one structure.", "These further numbers aren't settled. A state at a charge of 0 isn't counted, since a carrier is bound less than in r²SCAN with its self-interaction taken out. If it is counted, then by HSE06's own states, at +1, 0 and −1, the metastable (+1/0) lies 0.34 eV below the conduction-band bottom.", "HSE06 often makes so wide a gap too narrow, by a few tenths of an eV or, in the widest, by over 2 eV, so levels may lie further from one edge or both than is given, and one just inside the true gap may be missed."], "on_the_method": {"known_error": "Twenty donors' levels were 0.13 eV from measured ones on average, but the eight deeper than 0.1 eV were 0.3 off and the worst 1.2."}}, "run_times": {"this_property": ["Our DFT code, r²SCAN single point (12 atoms, 60 k-points): 4 s on 4 vCPUs (AMD EPYC).", "Our DFT code, HSE06 single point with band energies (12 atoms, 60 k-points, bands at 3 k-points): 2.5 min on 16 vCPUs (Intel Xeon).", "Our DFT code, r²SCAN single point with band energies (12 atoms, 120 k-points, bands at 4 k-points): 8 s on 4 vCPUs (AMD EPYC).", "Our DFT code, r²SCAN DFPT Γ-point phonons, permittivity and Born charges with their ground state (12 atoms, 100 k-points, further k-points of its own for the field's response): 26 s on 16 vCPUs (AMD EPYC).", "pydefect, finite-size charge corrections, 21 runs: 1 to 3 s each on 4 vCPUs (AMD EPYC), summing to 42 s.", "Its runs, timed or not, include those on the perfect crystal, and the semilocal search for the defect's structures."]}}